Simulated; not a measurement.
{"formula": "YZr2Zn", "space_group": "P4mm", "property": "orbital make-up of the electronic states", "method": {"name": "r²SCAN, with Löwdin's projections of the states", "program": "our DFT code", "known_error": "In our tests on 61 crystals, our DFT code and VASP agreed within 0.05 eV on a centre and 1 point on a share nine times in ten, but another choice of orbitals often changes a share by 10 to 60% of itself, and typically moves a centre by 0.1 eV, or by 0.3 for an early metal's d and 0.7 for a metal's p."}, "notes": ["Our DFT code projects the states on free atoms' orbitals, made orthogonal by Löwdin's method, and our own script averages over energy, so counts and shares are approximate.", "A shell's centre is the mean energy of the middle 80% of its filled states, over all its element's atoms, and its marks are the means around their 10% and 90% points. Its count includes its share of the bonds, so a formally empty shell has one too.", "In our tests against measurement (in arXiv:1505.05245 and arXiv:2007.11150), r²SCAN put the d states of Zn and Cd 1.6 to 3.2 eV too high.", "Energies are from the Fermi level, and states are counted down to −17 eV. A shell may have gaps between its marks, so its centre is a mean and needn't be a level. Weight in a distant band can pull a mark far out, and the centre too.", "Densities of states are of both spins, and are converged to about 5%, except beside narrow peaks and in dips. Those at the Fermi level are averaged over about 0.1 eV, so beside a steep edge they take in its tail.", "The rest of the states lies in shells that aren't named, such as most elements' outer s, or in no orbital, as between the atoms. Most metals' empty p shells aren't projected on, so their neighbours' counts and shares take in part of that weight.", "The d shell of Y is wide enough to take in part of the neighbours' states, so its weight in the filled states and at the Fermi level can be too high."], "caution": "The crystal's structure or ground state is in some doubt; see the notes after the results.", "structure": {"cell": {"a": 3.352, "c": 8.238}, "sites": [["Y", "1a", 0, 0, 0], ["Zr", "1a", 0, 0, 0.4402], ["Zr", "1b", 0.5, 0.5, 0.6922], ["Zn", "1b", 0.5, 0.5, 0.2397]], "relaxed_in": "r²SCAN", "starting_structure": "a calculated one from the Alexandria database"}, "values": {"filled_shells": {"Y 4d": {"electrons_per_atom": 2.3, "centre_eV": -1.39, "lower_mark_eV": -3.8, "upper_mark_eV": -0.2}, "Zr 4d": {"electrons_per_atom": 3.1, "centre_eV": -1.38, "lower_mark_eV": -3.0, "upper_mark_eV": -0.3}, "Zn 3d": {"electrons_per_atom": 9.9, "centre_eV": -7.29, "lower_mark_eV": -7.4, "upper_mark_eV": -7.2}}, "states_at_the_fermi_level_per_eV_per_atom": 0.84, "mean_states_per_eV_per_atom_in_ranges_from_the_fermi_level": {"−1.5 to 0 eV": 1.02, "−0.3 to 0 eV": 0.97, "0 to 0.3 eV": 0.92, "0 to 1.5 eV": 1.15}, "shares_at_the_fermi_level_percent": {"Zr 4d": 46, "Y 4d": 28, "the rest": 26}, "states_at_the_fermi_level_per_eV_per_atom_of_its_element": {"Y 4d": 0.93, "Zr 4d": 0.77, "Zn 3d": 0.013}}, "ground_state": {"method": "r²SCAN", "program": "our DFT code", "energy_above_hull_meV_per_atom": 80, "magnetic_order": "ferromagnetic", "kind_of_order_is_decided_in_this_method": false}, "notes_on_the_results": {"notes": ["Within 1.5 eV of the Fermi level the density of states, per eV and atom and averaged over about 0.1 eV, is highest (1.82) at +1.35 eV. Within 1.5 eV of the Fermi level it is lowest (0.80) at −0.55 eV.", "The remaining notes are on the crystal's structure and ground state.", "The magnetic order is undecided, since the lowest states are too close to rank with confidence. DFT often gives a metal weak moments that the real one lacks, so this one's may not be real."]}, "run_times": {"this_property": ["Our DFT code, r²SCAN single point with density of states (4 atoms, 605 k-points, 3,200-point k-mesh for the density of states, spin-polarised): 17 s on 16 vCPUs (AMD EPYC)."]}}